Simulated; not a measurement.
{"material": "Fdd2 PdF₄(110) on I4/mcm TlInSe₂(110)", "family": "junctions of semiconductors and insulators", "design": {"substrate": "TlInSe2", "film": "PdF4", "fit": 1}, "method": "One abrupt interface between two stoichiometric slabs in vacuum, at 0 K, with the film strained to the substrate. Indices are on the axes of each space group's standard setting. Each crystal was relaxed beforehand in r²SCAN+rVV10 in VASP. The learned potential PET-MAD ranked its faces and endings, and with D3 chose the arrangement, and but for magnetic metals and some other magnets set the film's thinning and inner displacements and each slab's far face, which DFT holds as they are. r²SCAN+rVV10 in our DFT code (PAW, 480 eV, dipole correction) relaxed up to 6 Å on each side of the interface, and the same atoms of each slab alone, for up to three pairs of endings. The values are those of the pair with the highest work of separation less the cost of its two cuts, which is the potential's less what the bare slabs gain in DFT. Band edges are those of the unstrained bulk crystals in HSE06, plus any spin–orbit shift, lined up by the atoms' potentials in each slab's middle, and followed to the interface along any field there. The spin–orbit shifts of TlInSe₂ are HSE06's own, on that build. They're how far the whole zone's edges move, against the mean potential, when the coupling is turned on. The spin–orbit shifts of PdF₄ are from r²SCAN in VASP.", "check_against_measurements": {"summary": "The valence offsets were compared with published measurements on 103 pairs, whatever face was measured, and the conduction offsets on 40, many of them derived from measured gaps. They were 0.91 and 0.93 eV off (root mean square). Half of the valence offsets were within 0.38 eV, but 19 missed by over 1 eV, and the worst by 3.9 eV. Sorted afterwards, those with a face that is said to be made neutral by a partly filled plane, or with a warning of a field, did no better than predicting no change, and those with a gap of over 6 eV were about 1.2 eV off. The work and the dipole are unchecked. About a fifth of the library was added after this comparison: most of its magnets, ordered alloys and semimetals, every crystal of over 24 atoms, and those with Pr, Nd or a noble gas.", "properties": {"valence offset": {"bar": "missed, with a mean error in a change of 0.92 eV, against a bar of 0.35 and 1.76 for predicting no change", "least_change_taken_as_resolved": "0.95 eV"}, "conduction offset": {"bar": "missed, with a mean error in a change of 0.70 eV, against a bar of 0.35 and 1.42 for predicting no change", "least_change_taken_as_resolved": "0.95 eV"}}}, "warnings": ["Nothing tests how far the two crystals would react in time, or whether this interface could be grown. Other faces, endings or oxygen contents can give very different values."], "caution": "Some of these results are doubtful; see the notes after them.", "substrate": {"formula": "TlInSe2", "space_group": "I4/mcm", "lattice_lengths_A": [8.07, 8.07, 6.866], "face": "(110)", "cells_in_the_ending": 1, "outer_planes_before_relaxing": "Tl, Se at 0.9 Å, In₂Se₂ at 2.9 Å (the cut goes through a plane of Tl₂, and leaves it partly filled, with Tl)", "on_the_relaxed_bare_face": "each element's outermost atom lies at a depth of 0.0 Å for Tl, 0.5 Å for Se and 2.5 Å for In", "hse06_gap_eV": 0.9, "r2scan_rvv10_gap_without_spin_orbit_coupling_eV": 0.93, "spin_orbit_coupling_included": true, "bare_ionisation_energy_eV": 4.58, "bare_electron_affinity_eV": 3.68}, "film": {"formula": "PdF4", "space_group": "Fdd2", "lattice_lengths_A": [9.1, 9.437, 5.586], "face": "(110)", "cells_in_the_ending": 1, "outer_planes_before_relaxing": "F, F at 0.6 Å, Pd₂F₂ at 1.8 Å, F₂ at 2.1 Å (the cut goes through a plane of F₂, and leaves it partly filled, with F)", "on_the_relaxed_bare_face": "each element's outermost atom lies at a depth of 0.0 Å for F and 1.8 Å for Pd", "note": "The lattice lengths are the unstrained crystal's, and the bare levels the strained film's.", "hse06_gap_eV": 2.95, "r2scan_rvv10_gap_without_spin_orbit_coupling_eV": 1.27, "spin_orbit_coupling_included": true, "bare_ionisation_energy_eV": 10.68, "bare_electron_affinity_eV": 7.73}, "fit": "2 cells of PdF₄(110) on 2 of TlInSe₂(110), with [1-10] along [001], in 78.4 Å² and 204 atoms; the film is strained by +4.8% and +2.1% in the plane and −1.2% along its normal", "values": {"valence_offset_eV": -2.19, "conduction_offset_eV": -0.14, "work_of_separation_J_per_m2": 1.34, "shortest_distance_across_A": 2.21, "interface_dipole_eV": 3.91, "alignment": "between types I and II, as the two conduction edges are nearly level"}, "standard_errors": {}, "definitions": {"valence_offset_eV": "The film's valence edge less the substrate's.", "conduction_offset_eV": "The film's conduction edge less the substrate's.", "work_of_separation_J_per_m2": "The energy to part the interface into two relaxed slabs, with the film still strained.", "shortest_distance_across_A": "The shortest distance between an atom of the substrate and one of the film.", "interface_dipole_eV": "How far joining raises the film's levels against the substrate's, from where a common vacuum level puts them."}, "search": ["the learned potential PET-MAD, with D3's dispersion, relaxed 32 placings, and has a work of separation of 1.48 J/m² for this one", "TlInSe₂ ends, before relaxing and in one cell of its face, in Tl, Se at 0.9 Å, In₂Se₂ at 2.9 Å (the cut goes through a plane of Tl₂, and leaves it partly filled, with Tl)", "PdF₄ ends, before relaxing and in one cell of its face, in F, F at 0.6 Å, Pd₂F₂ at 1.8 Å, F₂ at 2.1 Å (the cut goes through a plane of F₂, and leaves it partly filled, with F)"], "other_endings": [], "bonding": "shortest distance across 2.21 Å (F–In, the film's atom first); contacts within 1.17 times their covalent radii and 0.7 Å of both atoms' shortest: F–In 1.3 per nm² at 2.21 Å, F–Tl 6.4 per nm² at 2.24–2.33 Å, Pd–Se 1.3 per nm² at 2.45 Å, Pd–Tl 1.3 per nm² at 2.66 Å", "structure": {"cell_A": [[3.54, 5.884, 0.0], [-9.779, 5.884, 0.0], [0.0, 0.0, 60.48]], "symbols": "Tl Se In In Se Se Se Tl Tl Se In In Se Se Se Tl Tl Se In In Se Se Se Tl Tl Se In In Se Se Se Tl Tl Se In In Se Se Se Tl Tl Se In In Se Se Se Tl Tl Se In In Se Se Se Tl Tl Se In In Se Se Se Tl F F F F Pd Pd F F F F F F F F Pd Pd F F F F F F F F Pd Pd F F F F F F F F Pd Pd F F F F F F F F Pd Pd F F F F F F F F Pd Pd F F F F F F F F Pd Pd F F F F F F F F Pd Pd F F F F F F F F Pd Pd F F F F F F F F Pd Pd F F F F F F F F Pd Pd F F F F F F F F Pd Pd F F F F F F F F Pd Pd F F F F F F F F Pd Pd F F F F", "substrate_atoms": 64, "positions_from_the_learned_potential_A": [[-7.14, 10.24, 7.51], [-5.56, 7.35, 8.02], [-6.53, 5.95, 9.99], [-1.49, 2.87, 10.0], [-2.4, 5.35, 10.02], [1.04, 3.47, 10.04], [-5.57, 7.35, 11.99], [0.88, 1.47, 12.89], [-7.12, 10.3, 12.89], [-0.68, 4.41, 13.76], [-1.56, 2.94, 15.74], [-6.45, 5.88, 15.74], [-7.26, 8.38, 15.74], [-3.87, 6.33, 15.74], [-0.68, 4.41, 17.72], [2.65, 4.41, 18.6], [0.88, 1.47, 18.6], [-5.56, 7.35, 19.47], [-6.45, 5.88, 21.45], [-4.68, 8.83, 21.45], [-2.37, 5.43, 21.45], [1.02, 3.39, 21.45], [-5.56, 7.35, 23.43], [0.88, 1.47, 24.3], [2.65, 4.41, 24.3], [-0.6, 4.4, 24.94], [-1.68, 2.92, 26.81], [-6.17, 5.72, 27.55], [-6.81, 8.3, 27.17], [-3.72, 6.21, 27.01], [-0.86, 4.41, 28.77], [1.21, 2.77, 29.02], [-4.02, 4.36, 7.51], [1.1, 7.35, 8.02], [0.13, 5.95, 9.99], [-4.61, 8.75, 10.0], [-5.52, 11.23, 10.02], [-5.62, 3.47, 10.04], [1.09, 7.35, 11.99], [-2.24, 7.35, 12.89], [-4.0, 4.41, 12.89], [-3.79, 10.3, 13.76], [-4.68, 8.83, 15.74], [0.21, 5.88, 15.74], [-0.6, 8.38, 15.74], [2.79, 6.33, 15.74], [-7.33, 4.41, 17.72], [-4.0, 4.41, 18.6], [-2.24, 7.35, 18.6], [1.09, 7.35, 19.47], [0.21, 5.88, 21.45], [-1.56, 2.94, 21.45], [-9.03, 5.43, 21.45], [-5.64, 3.39, 21.45], [-2.44, 1.47, 23.43], [-2.24, 7.35, 24.3], [-4.0, 4.41, 24.3], [-3.73, 10.11, 25.72], [-4.17, 8.67, 27.99], [0.25, 5.89, 26.96], [-0.65, 8.3, 27.05], [-0.73, 0.49, 26.96], [-7.77, 5.02, 29.53], [-3.29, 2.91, 30.81], [-3.52, 6.22, 52.97], [-5.17, 3.47, 52.47], [-6.45, 9.7, 51.25], [-3.79, 8.28, 51.21], [1.56, 3.34, 51.13], [-6.23, 4.01, 51.07], [-5.31, 5.75, 50.98], [-7.82, 7.42, 51.03], [-5.22, 3.26, 49.72], [-7.6, 4.73, 49.78], [-3.22, 6.43, 49.16], [-5.72, 7.93, 49.15], [-5.72, 5.39, 47.99], [-7.96, 6.88, 47.98], [-7.48, 4.88, 47.84], [-6.88, 8.51, 47.84], [-5.93, 10.24, 47.72], [-3.56, 8.97, 47.71], [-5.89, 7.76, 46.47], [-3.35, 6.28, 46.53], [-7.4, 5.09, 45.92], [-5.03, 3.66, 45.97], [-6.33, 9.95, 44.78], [-3.67, 8.45, 44.76], [1.69, 3.51, 44.61], [-6.13, 4.22, 44.6], [-5.19, 5.94, 44.46], [-7.76, 7.58, 44.45], [-5.15, 3.46, 43.23], [-7.5, 4.92, 43.3], [-3.12, 6.67, 42.68], [-5.64, 8.18, 42.74], [-5.59, 5.64, 41.54], [-7.82, 7.09, 41.53], [-7.35, 5.09, 41.37], [-6.74, 8.74, 41.37], [-5.8, 10.46, 41.22], [-3.48, 9.16, 41.22], [-5.76, 7.98, 40.0], [-3.22, 6.49, 40.06], [-7.27, 5.3, 39.45], [-4.9, 3.87, 39.5], [-6.2, 10.16, 38.31], [-3.54, 8.67, 38.29], [1.82, 3.72, 38.14], [-6.0, 4.43, 38.13], [-5.06, 6.15, 37.99], [-7.63, 7.8, 37.98], [-5.02, 3.67, 36.77], [-7.37, 5.13, 36.83], [-2.99, 6.88, 36.21], [-5.51, 8.39, 36.27], [-5.45, 5.75, 34.94], [-7.69, 7.28, 35.04], [-7.23, 5.28, 34.86], [-6.63, 8.93, 34.91], [-5.68, 10.66, 34.76], [-3.3, 9.37, 34.67], [-5.62, 8.18, 33.54], [-3.13, 6.54, 33.44], [-7.16, 5.47, 32.87], [-4.64, 4.01, 32.47], [-5.97, 10.59, 31.84], [-3.69, 8.83, 31.8], [2.01, 4.26, 31.7], [-6.16, 4.61, 31.36], [-5.16, 6.37, 31.16], [-7.37, 8.37, 30.95], [-5.13, 3.87, 29.82], [-3.33, 7.46, 29.6], [1.37, 3.27, 52.97], [-0.28, 0.53, 52.47], [-1.56, 6.76, 51.25], [1.09, 5.34, 51.21], [-3.33, 6.28, 51.13], [-1.34, 1.07, 51.07], [-0.42, 2.81, 50.98], [-2.93, 4.48, 51.03], [-0.33, 0.32, 49.72], [-2.71, 1.78, 49.78], [1.67, 3.49, 49.16], [-0.83, 4.98, 49.15], [-0.83, 2.45, 47.99], [-3.07, 3.93, 47.98], [-2.59, 1.94, 47.84], [-1.99, 5.57, 47.84], [-1.04, 7.3, 47.72], [1.33, 6.03, 47.71], [-1.0, 4.82, 46.47], [1.54, 3.34, 46.53], [-2.51, 2.15, 45.92], [-0.14, 0.72, 45.97], [-1.44, 7.0, 44.78], [1.22, 5.51, 44.76], [-3.2, 6.45, 44.61], [-1.24, 1.27, 44.6], [-0.3, 3.0, 44.46], [-2.87, 4.64, 44.45], [-0.26, 0.52, 43.23], [-2.61, 1.97, 43.3], [1.77, 3.73, 42.68], [-0.75, 5.24, 42.74], [-0.7, 2.7, 41.54], [-2.93, 4.15, 41.53], [-2.46, 2.15, 41.37], [-1.85, 5.79, 41.37], [-0.91, 7.52, 41.22], [1.41, 6.22, 41.22], [-0.87, 5.04, 40.0], [1.67, 3.55, 40.06], [-2.38, 2.36, 39.45], [-0.01, 0.93, 39.5], [-1.31, 7.22, 38.31], [1.35, 5.73, 38.29], [-3.07, 6.67, 38.14], [-1.11, 1.49, 38.13], [-0.17, 3.21, 37.99], [-2.74, 4.86, 37.98], [-0.13, 0.73, 36.77], [-2.48, 2.19, 36.83], [1.9, 3.94, 36.21], [-0.62, 5.45, 36.27], [-0.55, 2.92, 35.15], [-2.83, 4.39, 35.09], [-2.32, 2.43, 34.96], [-1.73, 6.02, 34.89], [-0.75, 7.73, 34.68], [1.66, 6.52, 34.73], [-0.7, 5.26, 33.54], [1.82, 3.76, 33.56], [-2.1, 2.81, 33.09], [0.56, 1.4, 32.76], [-1.36, 7.33, 31.53], [1.54, 6.15, 32.06], [-3.24, 6.93, 31.5], [-0.94, 1.95, 31.72], [0.07, 3.71, 31.43], [-2.71, 5.17, 30.96], [-0.05, 1.29, 30.11], [2.09, 4.8, 29.83]], "relaxed_positions_A": [[-7.14, 10.24, 7.51], [-5.56, 7.35, 8.02], [-6.53, 5.95, 9.99], [-1.49, 2.87, 10.0], [-2.4, 5.35, 10.02], [1.04, 3.47, 10.04], [-5.57, 7.35, 11.99], [0.88, 1.47, 12.89], [-7.12, 10.3, 12.89], [-0.68, 4.41, 13.76], [-1.56, 2.94, 15.74], [-6.45, 5.88, 15.74], [-7.26, 8.38, 15.74], [-3.87, 6.33, 15.74], [-0.68, 4.41, 17.72], [2.65, 4.41, 18.6], [0.88, 1.47, 18.6], [-5.56, 7.35, 19.47], [-6.45, 5.88, 21.45], [-4.68, 8.83, 21.45], [-2.37, 5.43, 21.45], [1.02, 3.39, 21.45], [-5.56, 7.35, 23.43], [0.88, 1.47, 24.3], [2.65, 4.41, 24.3], [-0.61, 4.4, 24.94], [-1.69, 2.9, 26.78], [-6.16, 5.7, 27.54], [-6.79, 8.29, 27.17], [-3.69, 6.17, 27.07], [-0.87, 4.35, 28.79], [1.19, 2.71, 29.0], [-4.02, 4.36, 7.51], [1.1, 7.35, 8.02], [0.13, 5.95, 9.99], [-4.61, 8.75, 10.0], [-5.52, 11.23, 10.02], [-5.62, 3.47, 10.04], [1.09, 7.35, 11.99], [-2.24, 7.35, 12.89], [-4.0, 4.41, 12.89], [-3.79, 10.3, 13.76], [-4.68, 8.83, 15.74], [0.21, 5.88, 15.74], [-0.6, 8.38, 15.74], [2.79, 6.33, 15.74], [-7.33, 4.41, 17.72], [-4.0, 4.41, 18.6], [-2.24, 7.35, 18.6], [1.09, 7.35, 19.47], [0.21, 5.88, 21.45], [-1.56, 2.94, 21.45], [-9.03, 5.43, 21.45], [-5.64, 3.39, 21.45], [-2.44, 1.47, 23.43], [-2.24, 7.35, 24.3], [-4.0, 4.41, 24.3], [-3.72, 10.1, 25.73], [-4.15, 8.65, 27.97], [0.26, 5.85, 26.97], [-0.65, 8.27, 27.1], [-0.72, 0.47, 26.98], [-7.74, 5.02, 29.56], [-3.27, 2.92, 30.76], [-3.53, 6.25, 52.95], [-5.18, 3.5, 52.45], [-6.46, 9.73, 51.24], [-3.81, 8.31, 51.19], [1.54, 3.37, 51.12], [-6.24, 4.04, 51.05], [-5.33, 5.78, 50.96], [-7.84, 7.45, 51.02], [-5.23, 3.29, 49.7], [-7.61, 4.76, 49.76], [-3.24, 6.46, 49.14], [-5.74, 7.96, 49.13], [-5.73, 5.42, 47.97], [-7.98, 6.91, 47.97], [-7.5, 4.91, 47.83], [-6.9, 8.54, 47.82], [-5.95, 10.27, 47.7], [-3.58, 9.0, 47.69], [-5.9, 7.79, 46.45], [-3.37, 6.31, 46.52], [-7.41, 5.12, 45.9], [-5.04, 3.69, 45.96], [-6.35, 9.97, 44.76], [-3.68, 8.48, 44.74], [1.67, 3.54, 44.59], [-6.15, 4.24, 44.59], [-5.2, 5.97, 44.44], [-7.77, 7.61, 44.44], [-5.16, 3.49, 43.22], [-7.52, 4.95, 43.28], [-3.13, 6.7, 42.67], [-5.65, 8.21, 42.72], [-5.61, 5.67, 41.53], [-7.83, 7.12, 41.51], [-7.37, 5.12, 41.36], [-6.76, 8.76, 41.35], [-5.81, 10.49, 41.21], [-3.49, 9.19, 41.2], [-5.78, 8.01, 39.98], [-3.24, 6.52, 40.05], [-7.28, 5.33, 39.43], [-4.91, 3.9, 39.49], [-6.22, 10.19, 38.29], [-3.55, 8.7, 38.27], [1.8, 3.75, 38.12], [-6.02, 4.46, 38.12], [-5.07, 6.18, 37.97], [-7.64, 7.83, 37.97], [-5.04, 3.7, 36.75], [-7.39, 5.16, 36.81], [-3.0, 6.91, 36.2], [-5.52, 8.42, 36.25], [-5.48, 5.79, 34.94], [-7.71, 7.31, 35.03], [-7.26, 5.31, 34.84], [-6.65, 8.96, 34.89], [-5.71, 10.68, 34.75], [-3.34, 9.4, 34.66], [-5.65, 8.2, 33.53], [-3.12, 6.57, 33.46], [-7.2, 5.5, 32.89], [-4.61, 4.01, 32.47], [-5.96, 10.53, 31.83], [-3.66, 8.8, 31.83], [2.01, 4.23, 31.68], [-6.14, 4.63, 31.37], [-5.1, 6.43, 31.23], [-7.39, 8.32, 30.94], [-5.07, 3.88, 29.83], [-3.28, 7.44, 29.6], [1.36, 3.3, 52.95], [-0.29, 0.56, 52.45], [-1.57, 6.79, 51.24], [1.08, 5.37, 51.19], [-3.35, 6.31, 51.12], [-1.36, 1.1, 51.05], [-0.44, 2.84, 50.96], [-2.95, 4.51, 51.02], [-0.34, 0.35, 49.7], [-2.72, 1.81, 49.76], [1.65, 3.52, 49.14], [-0.85, 5.01, 49.13], [-0.84, 2.48, 47.97], [-3.09, 3.96, 47.97], [-2.61, 1.97, 47.83], [-2.01, 5.6, 47.82], [-1.06, 7.33, 47.7], [1.31, 6.06, 47.69], [-1.01, 4.85, 46.45], [1.52, 3.37, 46.52], [-2.52, 2.18, 45.9], [-0.15, 0.75, 45.96], [-1.46, 7.03, 44.76], [1.21, 5.54, 44.74], [-3.22, 6.48, 44.59], [-1.26, 1.3, 44.59], [-0.31, 3.03, 44.44], [-2.88, 4.67, 44.44], [-0.28, 0.55, 43.22], [-2.63, 2.0, 43.28], [1.76, 3.76, 42.67], [-0.76, 5.27, 42.72], [-0.72, 2.73, 41.53], [-2.94, 4.18, 41.51], [-2.48, 2.18, 41.36], [-1.87, 5.82, 41.35], [-0.92, 7.54, 41.21], [1.4, 6.25, 41.2], [-0.89, 5.07, 39.98], [1.65, 3.58, 40.05], [-2.39, 2.39, 39.43], [-0.02, 0.96, 39.49], [-1.33, 7.25, 38.29], [1.33, 5.76, 38.27], [-3.09, 6.7, 38.12], [-1.13, 1.52, 38.12], [-0.18, 3.24, 37.97], [-2.75, 4.89, 37.97], [-0.15, 0.76, 36.75], [-2.5, 2.22, 36.81], [1.89, 3.97, 36.2], [-0.63, 5.48, 36.25], [-0.6, 2.97, 35.12], [-2.86, 4.43, 35.09], [-2.37, 2.46, 34.94], [-1.76, 6.03, 34.88], [-0.79, 7.75, 34.69], [1.61, 6.57, 34.7], [-0.73, 5.27, 33.54], [1.81, 3.75, 33.55], [-2.19, 2.83, 33.08], [0.48, 1.39, 32.81], [-1.29, 7.33, 31.52], [1.53, 6.08, 32.07], [-3.19, 6.94, 31.5], [-0.99, 1.95, 31.73], [0.09, 3.74, 31.44], [-2.65, 5.16, 31.0], [-0.07, 1.24, 30.13], [2.09, 4.76, 29.82]], "largest_force_eV_per_A": 0.074}, "notes_on_the_results": {"warnings": ["TlInSe₂'s bare levels, and so the dipole, are those of its partly filled plane, and may be far from a real surface's. So may the line-up, where the crystals hardly bond.", "The slab of PdF₄ carries a field, by which its levels are put 0.29 eV lower at the interface than in its middle. The values are less sure for that.", "Alone, the slab of PdF₄ has states deep in its gap, as a face that isn't fully reconstructed does. Its bare levels, the dipole and the work may therefore be far from a real surface's, and so may the line-up where the crystals hardly bond.", "The joined cell has next to no gap in r²SCAN, so the offsets depend on how the states there are filled.", "The joined cell has rearranged, moving an atom of Tl in TlInSe₂ by 3.0 Å, and another search could end elsewhere.", "The crystals have begun to react or mix, and the values include that. These atoms have lost at least half of their shortest bonds to their own crystal, and are bonded to the other: 1 Tl of TlInSe₂ (from Se to F).", "The calculated cell of PdF₄ differs in shape from its measured one by over 5%, so the fit and the strains may not be the real crystal's.", "The comparison with measurements had no search of the whole zone, and took every spin–orbit shift from r²SCAN, so it doesn't test how the edges of TlInSe₂ are found here."]}, "run_times": ["structure search with the learned potential PET-MAD and D3 (204 atoms): 983 s on 16 vCPUs (AMD EPYC).", "r²SCAN+rVV10 potentials and edges of a bulk crystal in our DFT code, 2 runs (8 to 10 atoms): 6 to 9 s each on 16 vCPUs (AMD EPYC).", "HSE06 band edges of a bulk crystal in our DFT code, 2 runs (8 to 10 atoms): 19 to 34 s each on 16 vCPUs (Intel Xeon).", "r²SCAN+rVV10 relaxation of a slab in our DFT code, 3 runs (64 to 204 atoms): 75 to 972 s each on 16 vCPUs (AMD EPYC, Intel Xeon).", "r²SCAN+rVV10 single point of a slab in our DFT code, 3 runs (64 to 204 atoms): 66 to 466 s each on 16 vCPUs (AMD EPYC, Intel Xeon).", "HSE06 band edges of TlInSe₂, at listed points and over the zone, in our DFT code (8 atoms): 14 s on 16 vCPUs (AMD EPYC).", "HSE06 band edges of TlInSe₂ over the zone, without and with spin–orbit coupling, each started from r²SCAN, in our DFT code (8 atoms): 82 s on 16 vCPUs (Intel Xeon).", "HSE06 band edges of PdF₄, at listed points and over the zone, in our DFT code (10 atoms): 19 s on 16 vCPUs (Intel Xeon)."]}